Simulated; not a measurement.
{"formula": "K2FeGe3Se8", "space_group": "P2_1", "property": "relaxed structure and ground state", "method": {"name": "LDA", "program": "dft", "in_general": "The crystal is relaxed with density functional theory in a plane-wave PAW code, using LDA, the local density approximation, with spin. DFT starts from a learned potential's guess (PET-MAD or PET-OMat) where that lies near the starting structure, and from the starting structure too where the guess goes far. A few collinear magnetic orders are tried wherever a moment survives, and the relaxation keeps the starting symmetry unless such an order lowers it. All this is at 0 K, for perfectly ordered crystals, without zero-point energy, spin–orbit coupling, a Hubbard U or long-range dispersion forces.", "caveats": ["The ground state's runs didn't search the filling of the open d or f shell, so a state of lower energy, perhaps with a gap, may have been missed.", "Its PAW files were made for PBE, and in tests two programs' LDA formation energies typically differed by 0.01 eV per atom, and by 0.02 in oxides."]}, "structure": {"cell": {"a": 7.262, "b": 11.717, "c": 17.185, "beta": 96.11}, "sites": [["K", "2a", 0.2248, 0, 0.0803], ["K", "2a", 0.2463, 0.6334, 0.5781], ["K", "2a", 0.2561, 0.6839, 0.2057], ["K", "2a", 0.2488, 0.9563, 0.6994], ["Fe", "2a", 0.009, 0.3198, 0.0884], ["Fe", "2a", 0.456, 0.8249, 0.3929], ["Ge", "2a", 0.0315, 0.305, 0.5965], ["Ge", "2a", 0.2464, 0.2672, 0.9252], ["Ge", "2a", 0.2674, 0.244, 0.2637], ["Ge", "2a", 0.2693, 0.3698, 0.427], ["Ge", "2a", 0.3043, 0.397, 0.7678], ["Ge", "2a", 0.4783, 0.8353, 0.8956], ["Se", "2a", 0.02, 0.9088, 0.5262], ["Se", "2a", 0.0148, 0.1747, 0.1838], ["Se", "2a", 0.0433, 0.7262, 0.0342], ["Se", "2a", 0.0376, 0.4615, 0.6878], ["Se", "2a", 0.2274, 0.6867, 0.3948], ["Se", "2a", 0.2165, 0.9547, 0.8938], ["Se", "2a", 0.2344, 0.442, 0.2954], ["Se", "2a", 0.2503, 0.4474, 0.0946], ["Se", "2a", 0.2669, 0.1977, 0.7947], ["Se", "2a", 0.2902, 0.4647, 0.8987], ["Se", "2a", 0.2934, 0.1727, 0.3952], ["Se", "2a", 0.3055, 0.1958, 0.5992], ["Se", "2a", 0.407, 0.9338, 0.2762], ["Se", "2a", 0.435, 0.7153, 0.7797], ["Se", "2a", 0.4731, 0.9494, 0.5021], ["Se", "2a", 0.5068, 0.1921, 0.0034]], "relaxed_in": "LDA", "starting_structure": "a calculated one from the Materials Project", "before_relaxation": {"space_group": "P2_1", "cell": {"a": 7.582, "b": 12.625, "c": 17.846, "beta": 95.96}, "sites": [["K", "2a", 0.2229, 0, 0.0796], ["K", "2a", 0.2371, 0.6272, 0.5769], ["K", "2a", 0.2416, 0.6771, 0.2055], ["K", "2a", 0.258, 0.961, 0.6949], ["Fe", "2a", 0.0072, 0.3177, 0.0915], ["Fe", "2a", 0.4475, 0.8212, 0.3933], ["Ge", "2a", 0.0466, 0.2978, 0.5969], ["Ge", "2a", 0.2521, 0.2724, 0.9267], ["Ge", "2a", 0.2663, 0.2475, 0.2649], ["Ge", "2a", 0.2718, 0.3609, 0.4273], ["Ge", "2a", 0.3112, 0.3852, 0.7688], ["Ge", "2a", 0.4876, 0.8374, 0.8935], ["Se", "2a", 0.0084, 0.8927, 0.5247], ["Se", "2a", 0.0278, 0.1772, 0.1863], ["Se", "2a", 0.0289, 0.7333, 0.034], ["Se", "2a", 0.0569, 0.4449, 0.6875], ["Se", "2a", 0.2132, 0.6924, 0.3937], ["Se", "2a", 0.2235, 0.943, 0.8922], ["Se", "2a", 0.2246, 0.4322, 0.2998], ["Se", "2a", 0.2452, 0.4403, 0.0973], ["Se", "2a", 0.2774, 0.1991, 0.8014], ["Se", "2a", 0.2897, 0.4571, 0.894], ["Se", "2a", 0.2993, 0.1762, 0.3925], ["Se", "2a", 0.3161, 0.1976, 0.6], ["Se", "2a", 0.4106, 0.922, 0.2736], ["Se", "2a", 0.4441, 0.7281, 0.7779], ["Se", "2a", 0.4829, 0.9402, 0.5033], ["Se", "2a", 0.4987, 0.2022, 0.0069]]}}, "values": {"volume_Å3_per_atom": 25.96, "density_g_per_cm3": 4.49, "formation_energy_eV_per_atom": -0.464, "band_gap_eV": 0.0, "magnetic_order": "antiferromagnetic", "net_spin_moment_μB_per_formula_unit": 0.0, "largest_atomic_spin_moment_μB": 2.88}, "notes_on_the_results": {"notes": ["Relaxed K₂FeGe₃Se₈: space group P2_1, 56 atoms in the primitive cell, 25.96 Å³ per atom, 4.49 g/cm³", "Neighbours: K1 has 8 Se at 3.20 to 3.82 Å and 1 Fe at 3.83 Å [1 more Se at 4.12 Å]. K2 has 9 Se at 3.20 to 4.09 Å and 2 Ge at 3.98 and 4.05 Å [1 more Se at 4.31 Å]. K3 has 7 Se at 3.22 to 3.80 Å and 1 Fe at 3.77 Å [1 more Se at 4.15 Å]. K4 has 8 Se at 3.26 to 3.92 Å and 1 Ge at 3.87 Å [1 more Se at 4.40 Å]. Fe1 and Fe2 have 4 Se at 2.29 to 2.37 Å [FeSe₄ tetrahedron, angles 94 to 119°]. Ge1, Ge2, Ge3, Ge4, Ge5 and Ge6 have 4 Se at 2.32 to 2.43 Å [GeSe₄ tetrahedron, angles 97 to 117°]. Se1, Se7 and Se9 have 2 Ge at 2.37 to 2.43 Å (82 to 98° apart) and 3 K at 3.24 to 3.80 Å. Se2, Se8 and Se12 have 1 Ge at 2.32 to 2.36 Å, 1 Fe at 2.29 to 2.36 Å (Ge–Se–Fe 97 to 106°) and 1 K at 3.20 to 3.36 Å. Se3 has 1 Ge at 2.34 Å, 1 Fe at 2.37 Å (Ge–Se–Fe 96°) and 3 K (1 at 3.22, 1 at 3.53 and 1 at 3.72 Å). Se4 and Se16 have 2 Ge at 2.37 to 2.41 Å (95 to 97° apart) and 1 K at 3.24 to 3.40 Å. Se5, Se6 and Se13 have 1 Fe at 2.32 to 2.37 Å, 1 Ge at 2.34 to 2.36 Å (Fe–Se–Ge 97 to 100°) and 2 K at 3.20 to 3.57 Å. Se10 and Se14 have 2 Ge at 2.38 to 2.43 Å (83 to 98° apart) and 2 K at 3.36 to 3.82 Å. Se11 has 2 Ge at 2.38 and 2.40 Å (83° apart) and 2 K at 3.36 and 4.02 Å. Se15 has 1 Ge at 2.32 Å, 1 Fe at 2.37 Å (Ge–Se–Fe 98°) and 2 K at 3.36 and 3.92 Å. The shortest Ge–Ge distance is 3.17 Å and Fe–Ge 3.49 Å.", "DFT ends in this structure both from the starting structure and from a learned potential's guess.", "Formation energy: −0.464 eV per atom, from bcc K (space group Im-3m), hcp Fe (space group P6_3/mmc; LDA puts this form 160 meV per atom lower than bcc Fe), Ge (space group Fd-3m) and trigonal Se (space group P3_121).", "Magnetism: antiferromagnetic, with no net moment. Spins are parallel out to 6.59 Å, and opposed in all of the Fe2–Fe2 pairs at 6.91 Å and in none of the Fe1–Fe1 pairs at 7.26 Å. The moments within atomic spheres, whose radii are about 0.4 of each atom's shortest bond and so grow with it, are Fe1 ±2.88, Fe2 ±2.87, Se2 ±0.07, Se3 ±0.06, Se5 ±0.06, Se6 ±0.07, Se8 ±0.08, Se12 ±0.07, Se13 ±0.06, Se15 ±0.07 μB. With these spins parallel, the net moment is 4.00 μB per formula unit, which counts the spin outside the spheres too.", "This is the lowest state found from 28 collinear starts. On the structure relaxed from parallel spins, rougher runs with fewer k-points give the states these energies in meV per Fe, by the share of pairs that are opposed: this order (none of Fe1–Fe1 at 6.60 Å, all of Fe2–Fe2 at 6.90 Å and all of Fe1–Fe2 at 8.25 Å), −12.1; all of Fe1–Fe1 at 6.60 Å, all of Fe2–Fe2 at 6.90 Å and none of Fe1–Fe2 at 8.25 Å, −10.2; all of Fe1–Fe1 at 6.60 Å, all of Fe2–Fe2 at 6.90 Å and all of Fe1–Fe2 at 8.25 Å, −9.8; parallel, 0. With each relaxed and with the full k-points, this state lies 12.5 meV per Fe below parallel spins. The list leaves out further states, from −9.0 up.", "Band gap (LDA): none, as the valence and conduction bands overlap, by at least 0.05 eV. The density of states at the Fermi level, averaged over about 0.1 eV, is 0.29 per eV per atom."]}, "run_times": {"this_calculation": ["The learned potential PET-OMat, first guess at the structure, which DFT may not use (56 atoms): 21 s on 4 vCPUs (AMD EPYC).", "LDA single point, 39 runs: from 34 s (56 atoms, 6 k-points, spin-polarised) to 5.2 min (112 atoms, 36 k-points, spin-polarised) on 16 vCPUs, summing to 93 min.", "LDA relaxation, 5 runs (spin-polarised): from 66 s (56 atoms, 12 k-points, 2 steps) to 8.4 min (56 atoms, 30 k-points, 9 steps) on 16 vCPUs (AMD EPYC), summing to 22 min.", "LDA single point with band energies, 2 runs (112 atoms, 36 k-points, spin-polarised): 20 min (bands at 32 k-points) and 51 min (bands at 57 k-points) on 16 vCPUs.", "Together these used 50 vCPU-hours."]}}